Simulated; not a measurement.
{"formula": "Mo3Te2Se4", "space_group": "P3m1", "property": "band gap under pressure", "method": {"name": "r²SCAN+rVV10, from cells of slightly less and more volume with the shape and atoms relaxed, at 0 K", "program": "dft", "known_error": "In our tests of r²SCAN on nine mostly stiff crystals without moments, the gap's dE/d ln V was on average 1.0 eV from the measured one and its dE/dP 7 meV per GPa, though a soft crystal's error per GPa can be many times that."}, "notes": ["Its molecules, chains or layers are only weakly bound to one another, so the modulus, and any slope per GPa, is rough.", "The slopes leave out spin–orbit coupling, which can change them.", "The remaining notes are on the crystal's structure and ground state.", "Without spin–orbit coupling, a narrow gap in r²SCAN+rVV10 of a compound of Sb, Te, Hg or Tl can be too wide as well as too narrow."], "caution": "Some of these results are doubtful; see the notes after them.", "structure": {"cell": {"a": 3.378, "c": 20.849}, "sites": [["Mo", "1a", 0, 0, 0], ["Mo", "1a", 0, 0, 0.3601], ["Mo", "1b", "1/3", "2/3", 0.6709], ["Te", "1b", "1/3", "2/3", 0.0891], ["Te", "1b", "1/3", "2/3", 0.9109], ["Se", "1a", 0, 0, 0.5925], ["Se", "1a", 0, 0, 0.7493], ["Se", "1b", "1/3", "2/3", 0.2817], ["Se", "1b", "1/3", "2/3", 0.4384]], "relaxed_in": "r²SCAN+rVV10", "starting_structure": "a calculated one from the Alexandria database"}, "values": {"gap_slope_with_pressure_meV_per_GPa": 21.8, "gap_slope_with_log_volume_eV": -0.73, "least_direct_gap_slope_with_log_volume_eV": -2.01, "hydrostatic_bulk_modulus_GPa": 33.3}, "ground_state": {"method": "r²SCAN+rVV10", "program": "dft", "energy_above_hull_meV_per_atom": 37, "band_gap_eV": 0.61, "band_gap_with_spin_orbit_eV": 0.55, "magnetic_order": "none"}, "notes_on_the_results": {"notes": ["With 2% less and more volume (steps of 0.02 in ln V), and the shape and atoms relaxed, the pressure changes by +0.76 and −0.58 GPa, which is a bulk modulus of 33.3 GPa. Each 1% of volume changes a by 0.13% and c by 0.73%.", "The r²SCAN+rVV10 gap changes by +15 meV when squeezed and by −14 meV when stretched, so dE/d ln V is −0.73 eV and dE/dP is 21.8 meV per GPa.", "The least direct gap changes by +40 meV when squeezed and by −40 meV when stretched, so its dE/d ln V is −2.01 eV and its dE/dP is 60.3 meV per GPa.", "Its elastic constants didn't settle whether the structure is mechanically stable, and these results are for it with its symmetry kept.", "A slope of under 1 eV in the volume is within the method's error, so even its sign is unsure."]}, "run_times": {"this_property": ["r²SCAN+rVV10 relaxation in a fixed cell, 7 runs (9 atoms, 242 k-points): from 8 s (1 step) to 20 s (5 steps) on 16 vCPUs, summing to 90 s.", "r²SCAN+rVV10 single point with band energies, 3 runs (9 atoms, 144 k-points, bands at 30 k-points): 19 s each on 4 vCPUs (AMD EPYC), summing to 57 s.", "Together these used 28 vCPU-minutes."]}}